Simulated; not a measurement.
{"formula": "C18H18BNO", "space_group": "P-1", "property": "relaxed structure and formation energy", "method": {"name": "r²SCAN+rVV10", "program": "dft", "known_error": "On molecular and organic crystals with hydrogen in our tests, none with a Hubbard U, it put 14 formation energies 0.1 eV per atom below their measured enthalpies, and made volumes 5% too small, on average. Its competing phases and elements may have used any of our builds. Put on one zero, their energies agreed within 0.13 meV per atom in nine of ten, but about one magnetic run in fifty ended in another state."}, "notes": ["The hull is built from a list of measured and predicted phases of these elements, in the same method. Most of those were relaxed by a learned potential and then loosely by DFT, which in a few left the potential's cell as it was.", "The formation energy leaves out zero-point energy, which matters with so much hydrogen.", "The cohesive energy is relative to free atoms, and not to free molecules.", "An organic compound can lie far above the hull and still keep, since its bonds change only over high barriers.", "The groups are judged by their atoms' distances, and leave out bonds to metals.", "A label such as C1 counts that element's sites, in the structure's order.", "The formation energy is relative to graphite, H₂ molecules, α-rhombohedral B, O₂ molecules and N₂ molecules.", "Our list of phases has no other structure of this formula, so none was compared.", "In a crystal of molecules, the gap in r²SCAN+rVV10 was typically 35 to 45% narrower than by G₀W₀ in our tests."], "values": {"formation_energy_eV_per_atom": -0.042, "energy_above_hull_meV_per_atom": 253, "cohesive_energy_eV_per_atom": 5.04, "band_gap_eV": 2.79, "gap_is_direct": true, "least_direct_gap_eV": 2.79, "density_g_per_cm3": 1.35, "volume_Å3_per_atom": 8.67, "magnetic_order": "none", "covalent_groups_of_non_metals_per_formula_unit": {"C18H18BNO": 1}, "dimensions_of_bonding": 0, "is_polar": false, "nearest_neighbours_Å": {"C–H": 1.08, "C–C": 1.33, "C–N": 1.34, "C–O": 1.34, "B–N": 1.58}, "neighbours": {"C1, C2, C3, C4, C12 and C16": "1 H at 1.08 to 1.09 Å and 2 C at 1.37 to 1.40 Å (C–C–C 118 to 121°)", "C5": "3 C (1 at 1.39, 1 at 1.41 and 1 at 1.54 Å)", "C6": "2 C at 1.39 and 1.41 Å (119° apart) and 1 B at 1.63 Å", "C7 and C15": "1 H at 1.09 Å and 2 C (1 at 1.33 and 1 at 1.53 Å) (C–C–C 117°)", "C8": "3 H at 1.09 Å and 1 C at 1.52 Å", "C9 and C17": "1 H at 1.09 Å, 1 C at 1.33 Å and 1 B at 1.62 Å (C–C–B 112°)", "C10": "4 C (1 at 1.52, 2 at 1.53 and 1 at 1.54 Å)", "C11 and C18": "1 H at 1.08 Å, 1 N at 1.34 to 1.35 Å and 1 C at 1.37 to 1.38 Å (N–C–C 122 to 123°)", "C13": "3 H at 1.09 Å and 1 O at 1.43 Å", "C14": "1 O at 1.34 Å and 2 C at 1.39 and 1.40 Å", "H1, H2, H3, H4, H5, H6, H7, H8, H9, H10, H11, H12, H13, H14, H15, H16, H17 and H18": "1 C at 1.08 to 1.09 Å", "B": "1 N at 1.58 Å and 3 C (2 at 1.62 and 1 at 1.63 Å)", "O": "2 C at 1.34 and 1.43 Å (117° apart)", "N": "2 C at 1.34 and 1.35 Å (118° apart) and 1 B at 1.58 Å"}, "lowest_mixture_of_other_formulas": [{"formula": "CH4", "space_group": "I-43m", "share_of_atoms": 0.513, "formation_energy_eV_per_atom": -0.258, "structure_is_from": "the Materials Project"}, {"formula": "C", "share_of_atoms": 0.359}, {"formula": "NH4B3O5", "space_group": "C2/c", "share_of_atoms": 0.067, "formation_energy_eV_per_atom": -1.793, "structure_is_from": "the Materials Project"}, {"formula": "NH3", "space_group": "P2_13", "share_of_atoms": 0.041, "formation_energy_eV_per_atom": -0.365, "structure_is_from": "the Materials Project"}, {"formula": "BN", "space_group": "P6_3/mmc", "share_of_atoms": 0.021, "formation_energy_eV_per_atom": -1.409, "structure_is_from": "the Materials Project"}], "energy_above_that_mixture_meV_per_atom": 253}, "structure": {"cell": {"a": 7.685, "b": 7.619, "c": 12.604, "alpha": 73.72, "beta": 75.58, "gamma": 76.81}, "sites": [["C", "2i", -0.0045, 0.0928, 0.3333], ["C", "2i", 0.0541, 0.0149, 0.8177], ["C", "2i", 0.0925, 0.0132, 0.7045], ["C", "2i", 0.0724, 0.0894, 0.106], ["C", "2i", 0.12, 0.1968, 0.2571], ["C", "2i", 0.1601, 0.1962, 0.1419], ["C", "2i", 0.1735, 0.5141, 0.2113], ["C", "2i", 0.1806, 0.3235, 0.4109], ["C", "2i", 0.2123, 0.527, 0.1007], ["C", "2i", 0.223, 0.3216, 0.287], ["C", "2i", 0.2427, 0.4457, 0.8718], ["C", "2i", 0.2734, 0.4491, 0.7595], ["C", "2i", 0.3953, 0.7703, 0.4466], ["C", "2i", 0.4244, 0.3332, 0.7133], ["C", "2i", 0.4253, 0.2536, 0.2443], ["C", "2i", 0.4616, 0.7843, 0.2161], ["C", "2i", 0.4765, 0.2543, 0.1352], ["C", "2i", 0.498, 0.2212, 0.8958], ["H", "2i", 0.0354, 0.9061, 0.578], ["H", "2i", 0.0364, 0.3749, 0.44], ["H", "2i", 0.1214, 0.099, 0.846], ["H", "2i", 0.1016, 0.0863, 0.0175], ["H", "2i", 0.11, 0.6279, 0.2518], ["H", "2i", 0.1269, 0.5339, 0.9099], ["H", "2i", 0.19, 0.095, 0.6457], ["H", "2i", 0.1787, 0.6589, 0.0418], ["H", "2i", 0.1806, 0.5409, 0.7079], ["H", "2i", 0.2149, 0.185, 0.4637], ["H", "2i", 0.2601, 0.4135, 0.4255], ["H", "2i", 0.27, 0.7359, 0.4375], ["H", "2i", 0.3431, 0.8794, 0.2449], ["H", "2i", 0.4006, 0.7402, 0.5354], ["H", "2i", 0.4, 0.9169, 0.4069], ["H", "2i", 0.3815, 0.7925, 0.8996], ["H", "2i", 0.416, 0.8666, 0.0472], ["H", "2i", 0.4836, 0.7895, 0.6959], ["B", "2i", 0.3079, 0.3301, 0.0698], ["O", "2i", 0.4481, 0.344, 0.6027], ["N", "2i", 0.3536, 0.3336, 0.9403]], "relaxed_in": "r²SCAN+rVV10", "before_relaxation": {"source": "a measured one from the Crystallography Open Database", "space_group": "P-1", "cell": {"a": 7.802, "b": 7.873, "c": 12.734, "alpha": 74.89, "beta": 75.2, "gamma": 75.97}, "sites": [["C", "2i", 0.0053, 0.1004, 0.3316], ["C", "2i", 0.0423, 0.0042, 0.8178], ["C", "2i", 0.0783, 0.0029, 0.7065], ["C", "2i", 0.0788, 0.0976, 0.1068], ["C", "2i", 0.125, 0.2017, 0.2572], ["C", "2i", 0.1636, 0.201, 0.1427], ["C", "2i", 0.1774, 0.5079, 0.2151], ["C", "2i", 0.1845, 0.3237, 0.4108], ["C", "2i", 0.2156, 0.5203, 0.1062], ["C", "2i", 0.2262, 0.3213, 0.2878], ["C", "2i", 0.2473, 0.4429, 0.8764], ["C", "2i", 0.2787, 0.4457, 0.7659], ["C", "2i", 0.3961, 0.7699, 0.4433], ["C", "2i", 0.4259, 0.3309, 0.7188], ["C", "2i", 0.4267, 0.2535, 0.2434], ["C", "2i", 0.4651, 0.7852, 0.213], ["C", "2i", 0.4766, 0.254, 0.1355], ["C", "2i", 0.4947, 0.2206, 0.8974], ["H", "2i", 0.0205, 0.8981, 0.5907], ["H", "2i", 0.0578, 0.3679, 0.4336], ["H", "2i", 0.0996, 0.0754, 0.8441], ["H", "2i", 0.1017, 0.0958, 0.0293], ["H", "2i", 0.1203, 0.6083, 0.2492], ["H", "2i", 0.1433, 0.5238, 0.9057], ["H", "2i", 0.161, 0.0726, 0.6543], ["H", "2i", 0.1912, 0.6289, 0.0536], ["H", "2i", 0.2002, 0.5271, 0.7203], ["H", "2i", 0.216, 0.2048, 0.4533], ["H", "2i", 0.2522, 0.4008, 0.4232], ["H", "2i", 0.2886, 0.7425, 0.4333], ["H", "2i", 0.3618, 0.8672, 0.2419], ["H", "2i", 0.3942, 0.7493, 0.5212], ["H", "2i", 0.4014, 0.8933, 0.4096], ["H", "2i", 0.403, 0.7851, 0.9007], ["H", "2i", 0.4271, 0.8621, 0.0573], ["H", "2i", 0.4902, 0.7881, 0.7072], ["B", "2i", 0.3086, 0.329, 0.0729], ["O", "2i", 0.4501, 0.3423, 0.6083], ["N", "2i", 0.3544, 0.332, 0.9435]]}}, "measured": ["Measured at 173 K: a = 7.802 Å, b = 7.873 Å, c = 12.734 Å, α = 74.89°, β = 75.20° and γ = 75.97° (Wood et al., Organic letters, 2006; COD 1506103). The relaxed volume is 5.7% smaller. In the measured cell, the relaxed fractional coordinates put every atom but H within 0.15 Å of its measured place, and every H within 0.31 Å. A measured place of H is often rough, above all where it was found with X-rays, which hardly see H and put it too near the atom that it is bonded to."], "notes_on_the_results": {"notes": ["DFT reaches this structure both by itself and after a learned potential has taken the relaxation's first steps. No distortion of lower symmetry was looked for, except any that an order of spins or orbitals brings, so the crystal may be unstable against one.", "Its volume ends 6% smaller than in the measured structure from which it began. The calculation leaves out thermal and zero-point expansion.", "The strongest bonds, judged by their lengths, form separate C₁₈H₁₈BON groups, and the shortest contact between those is H–H at 2.11 Å. Between atoms other than H it is O–O at 3.06 Å.", "No moments survive from a start with parallel spins.", "The band gap is direct, at the zone-boundary point k = (0.5, 0.5, 0.5). Here k is in the reciprocal axes of the conventional cell."]}, "run_times": {"relaxation_and_ground_state": ["The learned potential PET-MAD, first guess at the structure, which DFT may not use (78 atoms): 37 s on 4 vCPUs (Intel Xeon).", "r²SCAN+rVV10 single point, 2 runs (78 atoms, 18 k-points, spin-polarised): 14 to 20 s each on 16 vCPUs (AMD EPYC).", "r²SCAN+rVV10 relaxation, 5 runs (78 atoms): from 10 s (18 k-points, 2 steps) to 88 s (12 k-points, 13 steps) on 16 vCPUs (AMD EPYC), summing to 3.3 min.", "r²SCAN+rVV10 single point with band energies, 3 runs (78 atoms, 18 k-points): from 12 s (bands at 45 k-points) to 26 s (bands at 73 k-points) on 16 vCPUs (AMD EPYC), summing to 52 s.", "Together these used 79 vCPU-minutes."]}}